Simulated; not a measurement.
{"formula": "Ca2SnSbN", "space_group": "P4/mmm", "property": "Bader charges", "method": {"name": "r²SCAN, with Bader's analysis of the density", "program": "our DFT code", "known_error": "In our tests on over 100 crystals, our DFT code's and VASP's mean charges of an element differed by 0.01 e in the median, and by about 0.3 e at most, in perchlorates, where our DFT code's match a calculation with all the electrons."}, "notes": ["A Bader charge is not an oxidation state: in a salt it's usually smaller, and in an alloy it also counts how the atoms share the space.", "Our own script averages the atoms' charges, and gives any maximum of the density on a bond between two like atoms of a non-metal or metalloid to those atoms.", "Electrons between the atoms, as in an electride, count as an atom's unless the density has a maximum there.", "The values leave out spin–orbit coupling."], "structure": {"cell": {"a": 4.916, "c": 4.636}, "sites": [["Ca", "2e", 0, 0.5, 0.5], ["Sn", "1a", 0, 0, 0], ["Sb", "1c", 0.5, 0.5, 0], ["N", "1b", 0, 0, 0.5]], "relaxed_in": "r²SCAN", "starting_structure": "a calculated one from the Alexandria database"}, "values": {"mean_charges_e": {"Ca": 1.42, "Sn": 0.34, "Sb": -1.46, "N": -1.73}, "mean_basin_volumes_Å3": {"Ca": 13.7, "Sn": 26.0, "Sb": 42.4, "N": 16.2}}, "ground_state": {"method": "r²SCAN", "program": "our DFT code", "energy_above_hull_meV_per_atom": 123, "magnetic_order": "none"}, "run_times": {"this_property": ["Our DFT code, r²SCAN single point with Bader charges (5 atoms, 768 k-points): 20 s on 4 vCPUs (Intel Xeon)."]}}